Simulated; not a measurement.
{"formula": "Sr6SnO8", "space_group": "Fm-3m", "property": "lattice thermal conductivity", "of": {"temperature_K": 600}, "method": {"name": "the phonons' Boltzmann equation with three-phonon, four-phonon and isotope scattering, and wave-like tunnelling between branches, on forces from r²SCAN", "program": "The DFT code, phono3py 4.13 and FourPhonon 1.3, with our own scripts for the force constants", "known_error": "In our test of r²SCAN near 300 K on 7 crystals with such strongly damped phonons, it was typically a factor of 1.4 from the measured value, and mostly too low."}, "notes": ["The crystal is taken as perfectly ordered, and any mixing of its elements on one kind of site, as in a solid solution, would usually lower the conductivity, and greatly if their masses differ widely.", "The conductivity is a mean over directions, for the perfect lattice as it is at 0 K, whether or not that survives to this temperature.", "The force constants were fitted to the forces in 42 randomly displaced supercells, with Born charges found by perturbation theory with r²SCAN.", "The strongest bonds set the cubic forces' share, which says little of a loosely held atom.", "The carriers' medians are weighted by the heat that each mode carries, and that of the free path needn't be the product of the other two. These medians follow whichever modes still carry the heat, so more scattering can raise them.", "Branches are counted from the lowest at each wavevector.", "The phonons' mesh has 729 wavevectors, and a listed mode's share of the heat is that of all its equivalent wavevectors together. The modes nearest Γ also stand for the longer waves that the mesh misses, so their shares, and those of the lowest frequencies, depend on the mesh.", "Tunnelling between branches is in the conductivity, and is left out of the shares of the heat and of the medians.", "The grains' walls are taken to scatter every phonon.", "Wavevectors q are in the reciprocal axes of the conventional cell.", "The values leave out spin–orbit coupling.", "The remaining notes are on the crystal's structure and ground state.", "The gap in r²SCAN is typically 20 to 30% too narrow, by our tests."], "caution": "Some of these results are doubtful; see the notes after them.", "structure": {"cell": {"a": 10.135}, "sites": [["Sr", "24d", 0, 0.25, 0.25], ["Sn", "4a", 0, 0, 0], ["O", "8c", 0.25, 0.25, 0.25], ["O", "24e", 0.2105, 0, 0]], "relaxed_in": "r²SCAN", "starting_structure": "a calculated one, made by putting other elements into a structure from the Materials Project or the Crystallography Open Database and relaxing it with the learned potential PET-OMat"}, "values": {"conductivity_W_per_m_K": 2.7, "isotopically_pure_conductivity_W_per_m_K": 2.7, "conductivity_in_100_nm_grains_W_per_m_K": 2.0, "frequency_below_which_heat_is_carried_in_100_nm_grains_cm-1": {"50%": 68, "90%": 195}, "percent_of_heat_by_the_lowest_three_branches_in_100_nm_grains": 59, "lattice_thermal_diffusivity_mm2_per_s": 1.2, "isochoric_heat_capacity_MJ_per_m3_K": 2.3, "heat_carriers": {"median_free_path_nm": 23, "median_speed_km_per_s": 3.1, "median_lifetime_ps": 6.3, "percent_of_heat_capacity_that_carries_half_the_heat": 0.52}, "frequency_below_which_heat_is_carried_cm-1": {"50%": 52, "90%": 152}, "percent_of_heat_by_frequency_cm-1": {"0 to 25": 19, "25 to 50": 26, "50 to 75": 21, "75 to 100": 11, "100 to 125": 8, "125 to 150": 4, "150 to 175": 2, "175 to 200": 1, "200 to 225": 2, "225 to 250": 0, "over 250": 5}, "percent_of_heat_by_branch": {"1": 27, "2": 22, "3": 22, "4": 2, "5": 2, "6": 9, "7 to 45": 17}, "modes_that_carry_the_most_heat": [{"branch": 3, "at": "q = (1/9, 1/9, 1/9)", "equivalent_wavevectors": 8, "frequency_cm-1": 36, "speed_km_per_s": 5.6, "lifetime_ps": 23, "percent_of_heat": 10.3}, {"branch": 1, "at": "q = (2/9, 0, 0)", "equivalent_wavevectors": 6, "frequency_cm-1": 23, "speed_km_per_s": 3.1, "lifetime_ps": 62, "percent_of_heat": 5.8}, {"branch": 2, "at": "q = (2/9, 0, 0)", "equivalent_wavevectors": 6, "frequency_cm-1": 23, "speed_km_per_s": 3.1, "lifetime_ps": 62, "percent_of_heat": 5.8}, {"branch": 1, "at": "q = (2/9, 2/9, 0)", "equivalent_wavevectors": 12, "frequency_cm-1": 33, "speed_km_per_s": 3.2, "lifetime_ps": 31, "percent_of_heat": 5.0}, {"branch": 2, "at": "q = (1/9, 1/9, 1/9)", "equivalent_wavevectors": 8, "frequency_cm-1": 21, "speed_km_per_s": 3.3, "lifetime_ps": 24, "percent_of_heat": 3.7}, {"branch": 1, "at": "q = (1/9, 1/9, 1/9)", "equivalent_wavevectors": 8, "frequency_cm-1": 21, "speed_km_per_s": 3.3, "lifetime_ps": 24, "percent_of_heat": 3.7}, {"branch": 1, "at": "q = (4/9, 2/9, 0)", "equivalent_wavevectors": 24, "frequency_cm-1": 51, "speed_km_per_s": 2.9, "lifetime_ps": 13, "percent_of_heat": 2.8}, {"branch": 3, "at": "q = (2/9, 2/9, 0)", "equivalent_wavevectors": 12, "frequency_cm-1": 58, "speed_km_per_s": 5.2, "lifetime_ps": 6.2, "percent_of_heat": 2.7}], "heat_capacity_weighted_anharmonic_linewidth_percent_of_frequency": 5.9, "cubic_forces_at_classical_thermal_displacements_percent_of_harmonic": 25, "four_phonon_percent_of_heat_carrying_phonons_scattering": 11, "tunnelling_percent_of_conductivity": 16}, "ground_state": {"method": "r²SCAN", "program": "dft", "energy_above_hull_meV_per_atom": 31, "magnetic_order": "none"}, "notes_on_the_results": {"notes": ["The conductivity would be 11% higher without four-phonon scattering, and unchanged in the relaxation-time approximation.", "Our own correction for the longest sound waves, which phono3py's mesh samples poorly, gives 13% of the conductivity.", "Tunnelling isn't calculated again for the mean values without four-phonon scattering, with one isotope of each element and in grains, but is held at 0.44 W/(m K).", "By the fitted force constants, the lowest optical mode at Γ is 74 cm⁻¹, with 99% of its kinetic energy on Sr; and the lowest mode of the waves that double the cell, at L, is 69 cm⁻¹, moving the atoms mostly across the wavevector, with 79% of its kinetic energy on Sr and 13% on Sn.", "At 600 K its phonons are strongly damped. Heat then also shifts their frequencies, which is left out, and can change the value by a third or more.", "A separate calculation of its harmonic spectrum, by frozen waves, found no imaginary mode at its own wavevectors."]}, "run_times": {"this_property": ["Drawing of randomly displaced supercells: 1 s on 4 vCPUs (AMD EPYC).", "r²SCAN single point, 34 runs: from 12 s (45 atoms, 4 k-points) to 34 s (75 atoms, 2 k-points) on 4 vCPUs (AMD EPYC), summing to 10 min.", "r²SCAN single point, 12 runs: from 9 s (75 atoms, 4 k-points) to 18 s (75 atoms, 2×2×2 k-mesh) on 16 vCPUs (AMD EPYC), summing to 2.5 min.", "r²SCAN DFPT permittivity and Born charges with their ground state (15 atoms, 4×4×4 k-mesh, further k-points of its own for the field's response): 12 s on 16 vCPUs (AMD EPYC).", "phono3py and FourPhonon, phonon Boltzmann transport with three-phonon scattering and randomly sampled four-phonon processes, after a fit of force constants to given forces (15 atoms, 729 three-phonon q-points): 1.9 min on 16 vCPUs (AMD EPYC).", "Together these used 1.9 vCPU-hours."]}}